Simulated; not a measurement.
{"formula": "Ti2TaAg", "space_group": "P4/mmm", "property": "relaxed structure and formation energy", "method": {"name": "r²SCAN", "program": "dft", "known_error": "On alloys and other crystals with few anions or none in our tests, it missed measured formation enthalpies by 0.05 eV per atom and volumes by 1.5% on average. Its competing phases and elements may have used any of our builds. Put on one zero, their energies agreed within 0.13 meV per atom in nine of ten, but about one magnetic run in fifty ended in another state."}, "notes": ["A learned potential took the relaxation's first steps, and DFT finished it. No distortion of lower symmetry was looked for, except any that an order of spins or orbitals brings, so the crystal may be unstable against one.", "The values with spin–orbit coupling rest on a further run, with no atom moved. All the others leave it out.", "The hull is built from a list of measured and predicted phases of these elements, in the same method. Most of those were relaxed by a learned potential and then loosely by DFT, which in a few left the potential's cell as it was.", "In our tests the cohesive energies of 22 transition metals missed by 0.4 eV per atom on average, and a compound carries its elements' errors in proportion.", "The states at the Fermi level are averaged over about 0.1 eV.", "The formation energy is relative to ω-Ti (lower in r²SCAN than its usual form), bcc Ta and fcc Ag.", "Our list of phases has no other structure of this formula, so none was compared."], "caution": "Some of these results are doubtful; see the notes after them.", "structure": {"cell": {"a": 2.921, "c": 8.188}, "sites": [["Ti", "2g", 0, 0, 0.2482], ["Ta", "1c", 0.5, 0.5, 0], ["Ag", "1d", 0.5, 0.5, 0.5]], "relaxed_in": "r²SCAN", "before_relaxation": {"source": "a calculated one from the Alexandria database", "space_group": "Cmmm", "cell": {"a": 3.666, "b": 4.415, "c": 8.669}, "sites": [["Ti", "4k", 0, 0, 0.2461], ["Ta", "2b", 0.5, 0, 0], ["Ag", "2c", 0.5, 0, 0.5]]}}, "values": {"formation_energy_eV_per_atom": 0.031, "energy_above_hull_meV_per_atom": 66, "cohesive_energy_eV_per_atom": 5.02, "band_gap_eV": 0.0, "states_at_fermi_level_per_eV_per_atom": 0.71, "unenhanced_sommerfeld_coefficient_mJ_per_K2_per_mol_of_atoms": 1.66, "density_g_per_cm3": 9.14, "volume_Å3_per_atom": 17.46, "magnetic_order": "none", "formation_energy_with_spin_orbit_eV_per_atom": 0.025, "band_gap_with_spin_orbit_eV": 0.0, "states_at_fermi_level_with_spin_orbit_per_eV_per_atom": 0.7, "dimensions_of_bonding": 3, "is_polar": false, "nearest_neighbours_Å": {"Ti–Ta": 2.9, "Ti–Ag": 2.92}, "neighbours": {"Ti": "4 Ta at 2.90 Å, 4 Ag at 2.92 Å and 4 Ti at 2.92 Å [cuboctahedron]", "Ta": "8 Ti at 2.90 Å and 4 Ta at 2.92 Å [cuboctahedron]", "Ag": "8 Ti at 2.92 Å and 4 Ag at 2.92 Å [cuboctahedron]"}, "lowest_mixture_of_other_formulas": [{"formula": "Ti2Ag", "space_group": "I4/mmm", "share_of_atoms": 0.75, "formation_energy_eV_per_atom": -0.043, "structure_is_from": "the Materials Project"}, {"formula": "Ta", "space_group": "P-42_1m", "share_of_atoms": 0.25, "formation_energy_eV_per_atom": -0.01, "lies_below_the_elements_reference": true, "structure_is_from": "the Materials Project"}], "energy_above_that_mixture_meV_per_atom": 66}, "notes_on_the_results": {"notes": ["The crystal's relaxation moved far from the starting structure.", "The crystal's relaxation began in space group Cmmm with 4 atoms in the primitive cell, and ended within 0.03 Å of the higher symmetry of space group P4/mmm.", "No lower state came from starting with parallel or opposed spins."]}, "run_times": {"relaxation_and_ground_state": ["The learned potential PET-MAD, first guess at the structure, which DFT may not use (4 atoms): 15 s on 4 vCPUs (Intel Xeon).", "r²SCAN single point, 11 runs: from 7 s (4 atoms, 128 k-points, spin-polarised) to 37 s (8 atoms, 216 k-points, spin-polarised, light settings) on 4 vCPUs (Intel Xeon), summing to 3.2 min.", "r²SCAN relaxation, 3 runs (4 atoms): from 12 s (3,072 k-points, 5 steps) to 28 s (588 k-points, spin-polarised, 15 steps) on 16 vCPUs, summing to 66 s.", "r²SCAN relaxation (4 atoms, 588 k-points, 2 steps): 8 s on 4 vCPUs (Intel Xeon).", "r²SCAN single point with band energies (4 atoms, 600 k-points, bands at 487 k-points): 14 s on 4 vCPUs (Intel Xeon).", "r²SCAN single point with density of states (4 atoms, 2,000 k-points): 17 s on 4 vCPUs (Intel Xeon).", "r²SCAN+SOC single point with density of states (4 atoms, 2,000 k-points): 22 s on 16 vCPUs (Intel Xeon).", "Together these used 40 vCPU-minutes."]}}